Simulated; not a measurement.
{"formula": "C30H32Cl2Cu2N6O2S2", "space_group": "C2/m", "property": "refractive index and optical absorption", "method": {"name": "r²SCAN+rVV10 by independent particles, moved to HSE06's gap, without excitons, local fields, phonons or spin–orbit coupling", "program": "dft", "known_error": "In our tests on 54 crystals with direct gaps over 1.2 eV, it missed the refractive index measured below the gap by 3% on average, while Abbe numbers were about a quarter too high, and absorption near the edge was often only half the measured."}, "notes": ["Local fields would lower the index and the absorption most for light polarised perpendicular to its layers. In our tests on four layered semiconductors, that index less the one within the layers was 0.2 to 0.6 too high, so a large birefringence may be half the real one, and a small one many times too small or of the wrong sign.", "The onsets share the error of HSE06's gap. In our tests on 80 compounds of Cu or Ag, HSE06 missed the measured gap by 0.35 eV on average, and was usually too narrow.", "Coordinates of k are in the reciprocal axes of the conventional cell.", "The remaining notes are on the crystal's structure and ground state.", "r²SCAN binds monovalent Cu in halides too weakly against divalent Cu and the metal, by 0.3 to 0.5 eV for each Cu atom in our tests against measurement. So it makes the real CuCl, CuBr and CuI unstable, and halides with less Cu too stable.", "r²SCAN+rVV10 puts Cu's and Ag's filled d levels too high, so such a compound's gap is typically 0.6 to 1.1 eV too narrow, and can close."], "structure": {"cell": {"a": 10.526, "b": 15.077, "c": 10.632, "beta": 119.71}, "sites": [["N", "4g", 0, 0.1871, 0], ["N", "8j", 0.011, 0.3275, 0.6623], ["H", "8j", 0.1168, 0.2271, 0.4726], ["H", "8j", 0.1026, 0.0796, 0.6486], ["H", "8j", 0.1293, 0.1394, 0.2827], ["H", "8j", 0.1345, 0.3438, 1.0194], ["H", "8j", 0.1397, 0.4192, 0.8178], ["H", "8j", 0.1527, 0.0798, 0.9209], ["H", "8j", 0.1959, 0.0851, 0.5443], ["H", "8j", 0.258, 0.1507, 0.7048], ["Cu", "4h", 0, 0.3969, 0.5], ["C", "4g", 0, 0.0927, 0], ["C", "8j", 0.0032, 0.2334, 0.8874], ["C", "8j", 0.0605, 0.2497, 0.3612], ["C", "8j", 0.0676, 0.2009, 0.2549], ["C", "8j", 0.079, 0.3137, 0.913], ["C", "8j", 0.0806, 0.3574, 0.7998], ["C", "8j", 0.0841, 0.0459, 0.9546], ["C", "8j", 0.2073, 0.0882, 0.652], ["O", "4i", 0.3313, 0, 0.8997], ["S", "4i", 0.3288, 0, 0.7577], ["Cl", "4i", 0.3027, 0, 0.3897]], "relaxed_in": "r²SCAN+rVV10", "starting_structure": "a measured one from the Crystallography Open Database"}, "values": {"refractive_index_at_long_wavelengths": 1.91, "electronic_permittivity": 3.63, "refractive_index_at_589_nm": 2.05, "refractive_index_at_589_nm_by_polarisation": {"nearly perpendicular to the bc plane": 1.71, "along b": 2.09, "at 3° from c": 2.31}, "birefringence_at_long_wavelengths": 0.392, "birefringence_at_589_nm": 0.601, "abbe_number": null, "onset_of_direct_absorption_at_1_per_μm_eV": 2.6, "onset_above_band_gap_eV": 0.06, "onset_of_direct_absorption_at_10_per_μm_eV": 2.67, "direct_absorption_at_589_nm_per_μm": 0, "efficiency_of_an_ideal_solar_cell_0.5_μm_thick_by_direct_absorption_percent": 10.3}, "ground_state": {"method": "r²SCAN+rVV10", "program": "dft", "energy_above_hull_meV_per_atom": 230, "magnetic_order": "none"}, "notes_on_the_results": {"notes": ["Every transition is moved up by 1.16 eV, which makes the least direct gap 2.60 eV, as in HSE06. The band gap in HSE06 is 2.54 eV, and without phonons nothing is absorbed between the two.", "The transition across r²SCAN+rVV10's least direct gap, at the zone-boundary point k = (0, 0, 0.5), is weak: its Kane energy 2|p|²/m is 0.02 eV, as a mean over polarisations. No transition at that point up to 3.0 eV higher has a mean Kane energy of 1 eV. But absorption is strong just above that gap, so the transition across the least direct gap doesn't describe the edge.", "Some polarisation reaches 1 per μm at 2.60 eV, and at 2.98 eV all of them do, a spread of 0.38 eV. The first polarisation lies along c and the last nearly perpendicular to the bc plane, 81° apart.", "Up to 10 eV, the mean ε₂, smoothed by 0.1 eV, has 7 peaks, of which the lowest in energy and the most prominent are 1.6 at 2.7 eV, 2.5 at 3.4 eV, 2.0 at 4.4 eV and 2.9 at 6.8 eV.", "The mean index rises by 0.3185 from 656 to 486 nm, for an Abbe number of 3.3, which doesn't count, since the crystal absorbs at or near those wavelengths.", "Sunlight (AM1.5G) offers 5.7 mA/cm² above the band gap of 2.54 eV, of which a film 500 nm thick on a mirror, with no reflection at its front, absorbs 5.0 by direct transitions. With only the radiative loss of a perfect absorber with that gap, a film's efficiency would be 10.3%."]}, "run_times": {"this_property": ["HSE06 single point with band energies (76 atoms, 20 k-points, bands at 6 k-points): 58 s on 32 vCPUs (AMD EPYC).", "r²SCAN+rVV10 single point with independent-particle optics (76 atoms, 3×3×3 k-mesh, 309 bands, k·p interpolation between the k-points): 44 s on 16 vCPUs (AMD EPYC).", "r²SCAN+rVV10 single point with independent-particle optics (76 atoms, 3×3×3 k-mesh, 1 k-point for the optics, 90 empty bands): 38 s on 16 vCPUs (AMD EPYC).", "Together these used 53 vCPU-minutes."]}}